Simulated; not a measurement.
{"formula": "Pt3Ga7", "space_group": "Im-3m", "property": "Seebeck coefficient against doping and temperature", "of": {"carriers": "holes"}, "method": {"name": "Boltzmann equation at a constant relaxation time, on r²SCAN's bands with spin–orbit coupling", "program": "The DFT code and BoltzTraP2 26.3.1", "known_error": "In our tests on six undoped semimetals at 300 K, it had the wrong sign in four, and missed the measured coefficients by 9 to 177 μV/K. In later tests with the DFT code on ScAs and WSi₂, whose bands overlap by over 1 eV, it had the right signs, and missed their small coefficients by up to 7 μV/K. Our only test on a doped crystal whose bands overlap by over 0.1 eV in r²SCAN was Cu₃SbSe₄, which is really a semiconductor, and there it missed measured coefficients by up to 340 μV/K."}, "notes": ["Each mass is that of one parabolic band with as many holes and the same conductivity or Seebeck coefficient. Those are of the holes alone, and count the undoped crystal's own among them.", "While one sign of carrier conducts, the coefficient depends on how the relaxation time changes with energy, and not on its length. The second set of values has scattering in proportion to the density of states, which in doped crystals missed measurements by more, nearly always falling short, and sometimes had the wrong sign. Among undoped semimetals it had the measured sign in CoSi, NbP, NbAs, TaAs and ScAs, but on r²SCAN's bands not in Fe₂VAl.", "Doping only moves the Fermi level in the static crystal's bands, which is crude at 10²¹ per cm³. Phonon drag and polarons are left out, and whether the crystal can be so doped or so heated isn't calculated."], "caution": "Some of these results are doubtful; see the notes after them.", "structure": {"cell": {"a": 8.797}, "sites": [["Pt", "12e", 0.3412, 0, 0], ["Ga", "12d", 0.25, 0, 0.5], ["Ga", "16f", 0.1642, 0.1642, 0.1642]], "relaxed_in": "r²SCAN", "starting_structure": "a calculated one from the Materials Project"}, "values": {"net_doping_per_cm3": [1e+18, 1e+19, 1e+20, 1e+21], "seebeck_coefficient_microvolt_per_K": {"300 K": [-1, -1, -1, -2], "600 K": [-1, -1, -1, -4], "900 K": [-1, -1, -1, -4]}, "seebeck_coefficient_with_scattering_by_density_of_states_microvolt_per_K": {"300 K": [-10, -10, -10, -13], "600 K": [-18, -18, -18, -23], "900 K": [-24, -24, -24, -30]}, "conductivity_over_relaxation_time_1e18_per_ohm_m_s": {"300 K": [450, 450, 450, 440], "600 K": [440, 440, 440, 440], "900 K": [440, 440, 440, 430]}, "undoped_seebeck_coefficient_microvolt_per_K": {"300 K": -1, "600 K": -1, "900 K": -1}, "undoped_seebeck_coefficient_with_scattering_by_density_of_states_microvolt_per_K": {"300 K": -10, "600 K": -18, "900 K": -24}, "undoped_conductivity_over_relaxation_time_1e18_per_ohm_m_s": {"300 K": 450, "600 K": 440, "900 K": 440}, "undoped_carriers_of_each_sign_per_cm3": {"300 K": 2.7e+21, "600 K": 2.7e+21, "900 K": 2.8e+21}, "fermi_level_below_the_valence_band_top_eV": {"300 K": [1.02, 1.02, 1.02, 1.09], "600 K": [1.01, 1.01, 1.02, 1.08], "900 K": [1.01, 1.01, 1.01, 1.08]}, "conductivity_mass_in_electron_masses": {"300 K": [0.41, 0.41, 0.42, 0.44], "600 K": [0.42, 0.42, 0.43, 0.45], "900 K": [0.44, 0.44, 0.44, 0.47]}, "seebeck_mass_in_electron_masses": {"300 K": [0.9, 0.9, 0.89, 0.81], "600 K": [0.87, 0.87, 0.87, 0.86], "900 K": [0.86, 0.86, 0.86, 0.88]}, "overlap_of_these_bands_eV": 1.57}, "ground_state": {"method": "r²SCAN", "program": "dft", "energy_above_hull_meV_per_atom": 9, "magnetic_order": "none"}, "notes_on_the_results": {"notes": ["The undoped crystal's own electrons and holes change the coefficient by 10 μV/K or more up to 10²¹ per cm³ at 300 K, up to 10²¹ at 600 K and up to 10²¹ at 900 K, and the second set's often at heavier doping and lower temperature too. Those values, of which some even have their sign reversed, hang on the overlap, and on giving electrons and holes the same relaxation time. HSE06 gives these bands no gap.", "The bands have an overlap of 1.57 eV, against an overlap of 1.62 eV without spin–orbit coupling. A narrow gap or an overlap can change much with the method, and these results with it.", "Within 0.3 eV of their top, the valence bands have maxima at Γ (one valley, shared by 2 bands).", "BoltzTraP2 interpolated the bands from 514 k-points that symmetry leaves distinct, and misses further points in and around the overlap by about 4 meV.", "If the real crystal has a gap, even HSE06 may leave it too narrow or closed, since the structure was relaxed without one, which can move the bonds that set it.", "The undoped values hang on the overlap, and the coefficient above all on the assumption that electrons and holes have the same relaxation time.", "No doping that was calculated gives the coefficient the carriers' own sign, so they have no power factor."]}, "run_times": {"this_property": ["r²SCAN+SOC single point with band energies, 6 runs (20 atoms, 6×6×6 k-mesh): from 28 s (bands at 10 k-points) to 2.3 min (bands at 129 k-points) on 16 vCPUs (AMD EPYC), summing to 9.5 min.", "BoltzTraP2, band interpolation and Boltzmann transport (20 atoms, 17 bands, 514 irreducible k-points): 9 s on 4 vCPUs (AMD EPYC).", "BoltzTraP2, band interpolation and search for valleys (20 atoms, 17 bands, 514 irreducible k-points): 7 s on 4 vCPUs (AMD EPYC).", "Together these used 2.6 vCPU-hours."]}}